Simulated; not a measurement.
{"material": "amorphous SiO₂/largely crystalline HfO₂ with an oxide layer of Sc, at 10.9×10¹⁴ cations/cm²", "family": "thinner and thicker dipole layers between amorphous silica and largely crystalline hafnia", "design": {"dopant": "Sc", "codopant": null, "share": 50, "cations": 12}, "added_cations_1e14_per_cm2": {"Sc": 10.88}, "method": "Learned potentials made this structure. NEP89 quenched the two films, and PET-MAD relaxed them, and then, with every mass set to 25 u, melted the middle of the stack at 5000 K, held it at 3200 K for 4.5 ps, cooled it to 1400 K in 9 ps and then to 100 K, and relaxed it. r²SCAN at 500 eV (PAW, Γ point, dipole correction) then relaxed it for up to 12 steps, towards 0.12 eV/Å. Atoms tagged 0 stayed where the potentials put them, and those tagged 2 moved as one body. The undoped stacks' and crystalline oxides' values were calculated beforehand in the DFT code, with the same PAW files. A threshold shift is the vacuum step of a blank, which is the same stack with a layer of HfO₂, less this stack's. The blank's layer has as many cations as this one. What HSE06 adds to the blank is taken from a blank with eight. No cell was tested for whether bonds still join the silica to the hafnia.", "check_against_measurements": "At this dose the method failed its check. With La, Al and Y, mean shifts from the blank were 0.37 V off, where predicting no shift gives 0.29, though the three came out in the measured order. From the stack with no layer, which wasn't the check's zero, they were 0.20 V off. The measured values were interpolated or scaled from other doses, and the other elements and quantities are unchecked at this one. Measured with Sc alone, in other stacks: −0.05 V for a whole film of its oxide, with fixed charge taken out (Adachi et al., ECS Transactions 11(4), 157, 2007).", "limits": "There is no silicon channel, gate metal or fixed charge, and the layer was put at the interface by hand. The potentials have no explicit long-range electrostatics. PET-MAD's energies favour large dipoles more than r²SCAN's do, so it probably exaggerates differences between layers. The slab's free faces can set its gap. The melt's height is fixed by an assumed volume for each oxide, which the added thickness mostly repeats.", "note": "This is one small glass. Its step scatters from glass to glass by 0.6 to 1.2 V, depending on the layer, so only the mean of many is a prediction. A state's shares are as the DFT code divides it among the atoms, and another division would give other shares.", "zero_of_the_shifts": "The blank only adds HfO₂ to HfO₂, which should shift nothing, yet its vacuum step lies 0.41 ± 0.05 V from that of the stack with no layer, for an unknown cause. So the zero of these shifts is unsure by about that much, and those from the blank were mostly more negative than the measured ones. This layer's mean shift is negative from the blank and positive from the stack with no layer, so the calculation doesn't show which way it moves a threshold.", "threshold_shift_of_all_cells_V": {"mean": -0.152, "standard_error": 0.078, "cells": 127, "mean_from_the_stack_with_no_layer": 0.263}, "r2SCAN": {"vacuum_step_hafnia_less_silica_eV": -2.047, "slab_gap_eV": 3.249, "highest_filled_state_shares": {"Si": 0.04, "O": 0.95, "Hf": 0.0, "Sc": 0.01}, "lowest_empty_state_shares": {"Si": 0.0, "O": 0.37, "Hf": 0.55, "Sc": 0.08}, "threshold_shift_V": 0.293, "largest_force_left_eV_per_angstrom": 0.107, "dopants": {"Sc": {"effective_coordination_number": 5.06, "oxygen_bond_angstrom": 2.083, "share_of_its_oxygens_on_Si": 0.45, "share_of_its_oxygens_on_Hf": 0.57}}, "Si_O_Si_bridges": 39, "oxygens_on_one_Si": 18, "O_O_bonds": 0}, "structure_from_the_learned_potentials": {"cell_angstrom": [10.5, 10.5, 30.0], "elements": "Si O O O O O O O O O Si O Si O O Si Si Si O O O O Si O O O O O Si O O Si O O O Si Si O O O O O O O O Si O Si O O Si Si Si O Si Si Si Si O O Si O O Si O O O Si O O Si O O O Hf Hf Hf O O Hf Hf O O O O Hf O O O Hf O O Hf O O O Hf O O Hf Hf Hf O Hf O O O O Hf O Hf O O O Hf Hf O O O O Hf O Hf O Hf O O O O Hf O O O O O O O Hf O O O O Hf Hf Sc O O Sc Sc O O O Sc O Sc O Sc Sc Sc O O O Sc O O O O O Sc O Sc O O Sc", "tags": "101111111000101100001001001001001111110001001000101111111000110011000111211211111111222211121212121221211221222221112122212122121222112111211222111111111111111111111111111111", "positions_angstrom": [[6.632, 4.282, 11.558], [1.604, 3.578, 8.758], [9.091, 1.562, 9.744], [2.306, 2.795, 11.138], [7.284, 5.72, 12.168], [8.125, 9.724, 10.011], [7.159, 10.454, 12.549], [5.487, 4.678, 10.534], [5.645, 9.322, 10.69], [5.848, 6.997, 9.12], [1.526, 3.075, 7.224], [8.261, 9.441, 5.493], [9.046, 2.64, 10.931], [1.726, 1.472, 7.159], [9.779, 6.448, 12.41], [0.503, 2.875, 15.813], [8.939, 3.014, 6.139], [4.393, 4.19, 7.166], [9.164, 0.213, 7.616], [5.529, 4.785, 6.108], [3.942, 0.79, 10.725], [5.599, 0.946, 6.322], [9.341, 0.075, 5.999], [2.005, 0.137, 15.331], [7.541, 5.536, 7.678], [2.897, 3.779, 6.561], [7.552, 7.935, 15.072], [0.413, 10.182, 5.737], [8.28, 0.438, 8.937], [4.881, 6.72, 13.947], [4.138, 5.215, 8.399], [7.196, 8.347, 6.125], [3.473, 5.129, 15.293], [7.834, 8.187, 12.068], [1.38, 0.458, 10.158], [1.166, 0.661, 14.017], [1.512, 9.406, 9.614], [6.275, 3.402, 12.854], [1.435, 9.415, 7.977], [3.192, 10.084, 6.089], [8.231, 4.339, 5.436], [10.35, 3.522, 10.816], [5.116, 2.912, 7.862], [6.744, 0.899, 8.652], [8.373, 6.713, 9.925], [7.1, 5.345, 6.118], [7.702, 2.66, 7.163], [7.386, 6.855, 8.621], [3.049, 8.976, 10.089], [7.171, 6.848, 5.438], [1.344, 3.836, 10.318], [4.765, 5.905, 9.734], [2.421, 1.198, 11.176], [7.767, 3.596, 10.646], [4.353, 9.923, 9.923], [8.478, 6.733, 11.54], [7.137, 9.464, 11.259], [1.708, 10.411, 6.72], [7.702, 8.119, 7.655], [9.097, 1.572, 5.348], [4.809, 4.884, 16.243], [0.789, 4.476, 15.735], [4.488, 10.1, 8.318], [6.295, 1.896, 7.46], [0.674, 8.308, 10.382], [8.905, 2.031, 12.416], [5.653, 8.899, 6.143], [4.717, 10.113, 6.708], [10.487, 3.394, 6.65], [1.537, 5.358, 10.597], [3.324, 6.522, 14.34], [3.849, 6.644, 10.768], [4.714, 6.01, 24.652], [1.2, 6.152, 20.814], [5.251, 6.03, 19.417], [6.153, 9.513, 23.126], [10.445, 5.821, 19.054], [1.579, 9.119, 17.634], [8.994, 5.972, 20.548], [7.805, 0.756, 20.466], [2.646, 7.774, 20.67], [8.625, 5.018, 14.864], [6.692, 0.532, 18.708], [6.506, 6.002, 21.008], [2.272, 6.012, 24.601], [0.902, 2.512, 23.12], [9.965, 9.512, 24.652], [5.038, 0.763, 22.834], [4.051, 7.718, 19.174], [5.496, 2.658, 18.664], [8.988, 9.565, 20.571], [10.287, 7.762, 22.838], [3.19, 7.787, 17.305], [5.039, 7.761, 22.839], [2.75, 7.714, 15.355], [10.288, 4.263, 22.836], [10.482, 9.682, 19.087], [2.272, 2.512, 24.594], [9.28, 4.009, 18.867], [8.818, 4.261, 24.229], [6.156, 2.512, 23.13], [7.893, 4.205, 20.468], [9.965, 6.012, 24.652], [7.946, 7.785, 20.488], [3.708, 9.657, 20.639], [5.038, 4.261, 22.838], [2.314, 0.76, 22.638], [9.691, 7.804, 18.887], [0.904, 6.013, 23.126], [2.272, 9.516, 24.599], [3.566, 4.26, 24.226], [7.523, 2.515, 24.608], [7.566, 4.258, 22.645], [6.985, 2.585, 17.202], [2.71, 4.239, 20.621], [8.17, 4.256, 16.76], [7.566, 0.767, 22.645], [1.237, 2.506, 21.052], [7.565, 7.762, 22.644], [4.713, 9.511, 24.65], [3.566, 0.76, 24.224], [9.288, 0.884, 18.843], [6.152, 6.011, 23.128], [6.683, 4.58, 18.766], [3.567, 7.76, 24.227], [7.523, 9.515, 24.599], [6.474, 9.542, 20.97], [2.316, 4.264, 22.64], [1.128, 9.223, 20.767], [8.818, 7.761, 24.228], [9.966, 2.51, 24.649], [10.287, 0.761, 22.834], [8.964, 2.463, 20.863], [1.339, 4.098, 19.028], [4.714, 2.509, 24.652], [3.776, 2.588, 21.01], [1.76, 6.368, 17.946], [2.79, 0.967, 20.583], [7.523, 6.013, 24.601], [1.406, 0.805, 19.037], [6.456, 2.546, 20.563], [2.316, 7.762, 22.644], [0.903, 9.512, 23.124], [8.819, 0.761, 24.228], [2.007, 7.014, 11.296], [4.395, 3.464, 16.881], [9.064, 5.914, 17.412], [8.156, 0.938, 17.053], [0.751, 9.014, 15.71], [2.067, 6.362, 13.334], [6.692, 7.741, 18.926], [4.112, 4.286, 19.126], [7.309, 1.792, 13.419], [1.675, 2.41, 16.855], [8.7, 7.738, 16.811], [10.439, 10.041, 14.018], [10.426, 5.808, 14.257], [5.245, 9.555, 19.207], [10.498, 2.467, 19.483], [3.782, 6.012, 20.931], [4.173, 9.547, 17.344], [9.51, 9.623, 16.856], [2.683, 0.507, 17.345], [10.191, 7.414, 15.37], [2.07, 0.67, 12.688], [9.486, 2.622, 16.417], [0.632, 2.157, 14.369], [7.746, 0.606, 15.054], [2.371, 4.374, 17.292], [6.334, 4.945, 15.754], [6.829, 6.234, 14.225], [4.023, 1.23, 18.773], [4.603, 6.154, 17.274], [8.375, 9.5, 14.063]]}, "structure_after_r2SCAN": {"cell_angstrom": [10.5, 10.5, 30.0], "elements": "Si O O O O O O O O O Si O Si O O Si Si Si O O O O Si O O O O O Si O O Si O O O Si Si O O O O O O O O Si O Si O O Si Si Si O Si Si Si Si O O Si O O Si O O O Si O O Si O O O Hf Hf Hf O O Hf Hf O O O O Hf O O O Hf O O Hf O O O Hf O O Hf Hf Hf O Hf O O O O Hf O Hf O O O Hf Hf O O O O Hf O Hf O Hf O O O O Hf O O O O O O O Hf O O O O Hf Hf Sc O O Sc Sc O O O Sc O Sc O Sc Sc Sc O O O Sc O O O O O Sc O Sc O O Sc", "tags": "101111111000101100001001001001001111110001001000101111111000110011000111211211111111222211121212121221211221222221112122212122121222112111211222111111111111111111111111111111", "positions_angstrom": [[6.643, 4.328, 11.522], [1.604, 3.578, 8.758], [9.073, 1.558, 9.764], [2.42, 3.036, 11.079], [7.355, 5.736, 12.116], [8.098, 9.706, 9.997], [7.228, 10.484, 12.511], [5.459, 4.758, 10.564], [5.602, 9.369, 10.728], [5.848, 6.997, 9.12], [1.526, 3.075, 7.224], [8.261, 9.441, 5.493], [9.041, 2.688, 10.905], [1.726, 1.472, 7.159], [9.862, 6.618, 12.206], [0.57, 3.361, 15.504], [8.939, 3.014, 6.139], [4.393, 4.19, 7.166], [9.164, 0.213, 7.616], [5.529, 4.785, 6.108], [4.023, 0.952, 10.61], [5.599, 0.946, 6.322], [9.341, 0.075, 5.999], [2.059, 0.606, 15.179], [7.541, 5.536, 7.678], [2.897, 3.779, 6.561], [7.473, 8.36, 15.077], [0.413, 10.182, 5.737], [8.28, 0.438, 8.937], [4.913, 7.212, 13.684], [4.138, 5.215, 8.399], [7.196, 8.347, 6.125], [3.534, 5.638, 15.067], [7.738, 8.15, 12.054], [1.462, 0.696, 10.035], [1.248, 1.086, 13.834], [1.491, 9.609, 9.604], [6.229, 3.441, 12.784], [1.435, 9.415, 7.977], [3.192, 10.084, 6.089], [8.231, 4.339, 5.436], [10.387, 3.51, 10.819], [5.116, 2.912, 7.862], [6.744, 0.899, 8.652], [8.421, 6.739, 9.86], [7.1, 5.345, 6.118], [7.702, 2.66, 7.163], [7.386, 6.855, 8.621], [2.999, 9.13, 10.15], [7.171, 6.848, 5.438], [1.329, 3.963, 10.279], [4.737, 5.938, 9.714], [2.523, 1.434, 11.042], [7.768, 3.649, 10.582], [4.353, 10.003, 9.921], [8.487, 6.768, 11.453], [7.112, 9.48, 11.252], [1.708, 10.411, 6.72], [7.702, 8.119, 7.655], [9.097, 1.572, 5.348], [4.898, 5.391, 15.977], [0.853, 4.97, 15.447], [4.488, 10.1, 8.318], [6.295, 1.896, 7.46], [0.587, 8.593, 10.405], [8.868, 2.133, 12.403], [5.653, 8.899, 6.143], [4.717, 10.113, 6.708], [10.487, 3.394, 6.65], [1.366, 5.515, 10.448], [3.368, 7.01, 14.085], [3.767, 6.72, 10.661], [4.888, 6.602, 24.311], [1.386, 6.752, 20.484], [5.439, 6.598, 19.084], [6.327, 10.105, 22.784], [10.624, 6.391, 18.744], [1.773, 9.622, 17.451], [9.189, 6.5, 20.27], [7.99, 1.342, 20.158], [2.829, 8.375, 20.336], [8.701, 5.577, 14.662], [6.856, 1.119, 18.42], [6.694, 6.627, 20.656], [2.447, 6.604, 24.26], [1.077, 3.104, 22.779], [10.139, 10.104, 24.311], [5.212, 1.355, 22.493], [4.306, 8.33, 18.853], [5.669, 3.203, 18.365], [9.168, 10.166, 20.297], [10.461, 8.354, 22.496], [3.379, 8.348, 16.996], [5.214, 8.353, 22.498], [2.808, 8.221, 15.083], [10.463, 4.855, 22.495], [10.637, 10.264, 18.805], [2.447, 3.105, 24.252], [9.473, 4.576, 18.522], [8.993, 4.853, 23.888], [6.33, 3.104, 22.789], [8.09, 4.775, 20.135], [10.139, 6.604, 24.311], [8.181, 8.353, 20.183], [3.879, 10.242, 20.338], [5.213, 4.853, 22.497], [2.488, 1.352, 22.297], [9.889, 8.35, 18.731], [1.078, 6.605, 22.785], [2.447, 10.108, 24.258], [3.741, 4.852, 23.885], [7.698, 3.107, 24.267], [7.741, 4.85, 22.304], [7.1, 3.128, 16.885], [2.917, 4.819, 20.297], [8.279, 4.826, 16.501], [7.74, 1.359, 22.304], [1.41, 3.094, 20.717], [7.74, 8.354, 22.303], [4.888, 10.103, 24.308], [3.741, 1.352, 23.882], [9.453, 1.476, 18.565], [6.327, 6.603, 22.787], [6.914, 5.172, 18.4], [3.742, 8.352, 23.886], [7.697, 10.107, 24.258], [6.645, 10.092, 20.612], [2.491, 4.856, 22.298], [1.316, 9.847, 20.503], [8.992, 8.353, 23.887], [10.141, 3.103, 24.308], [10.461, 1.353, 22.493], [9.153, 3.061, 20.549], [1.55, 4.674, 18.717], [4.888, 3.101, 24.311], [3.939, 3.146, 20.718], [1.903, 6.921, 17.582], [2.938, 1.545, 20.271], [7.698, 6.605, 24.26], [1.561, 1.373, 18.725], [6.634, 3.135, 20.251], [2.49, 8.354, 22.302], [1.078, 10.104, 22.783], [8.993, 1.354, 23.887], [1.921, 7.183, 11.107], [4.454, 3.999, 16.658], [9.243, 6.524, 17.111], [8.292, 1.482, 16.799], [0.804, 9.454, 15.547], [2.075, 6.779, 13.153], [7.081, 8.296, 18.471], [4.429, 4.838, 18.934], [7.24, 1.849, 13.331], [1.728, 2.938, 16.578], [8.533, 8.314, 16.849], [10.524, 10.505, 13.888], [10.466, 6.355, 14.079], [5.347, 10.234, 18.88], [10.688, 3.045, 19.135], [3.953, 6.625, 20.586], [4.321, 10.117, 16.989], [9.642, 10.095, 16.76], [2.811, 1.046, 17.053], [10.046, 8.123, 14.888], [2.189, 0.918, 12.554], [9.561, 3.137, 16.1], [0.767, 2.618, 14.087], [7.839, 0.828, 14.969], [2.404, 4.916, 16.885], [6.403, 5.422, 15.466], [6.869, 6.779, 13.998], [4.217, 1.739, 18.497], [4.758, 6.692, 16.982], [8.575, 9.7, 14.025]]}, "run_times": ["melt and quench of 2 cells with the learned potential PET-MAD, 64 runs (174 atoms): 2,165 to 7,647 s each on 4 vCPUs (AMD EPYC, Intel Xeon).", "r²SCAN relaxation, 128 runs (174 atoms): 92 to 1,336 s each on 16 vCPUs (AMD EPYC, Intel Xeon).", "HSE06 single point, 4 runs (174 atoms): 486 to 856 s each on 16 vCPUs (AMD EPYC, Intel Xeon)."]}